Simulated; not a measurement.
{"formula": "Ba4B2ON4", "space_group": "Cmce", "property": "phonon spectrum", "method": {"name": "harmonic phonons by finite displacements in r²SCAN", "program": "The DFT code for the forces and phonopy 4.13 for the interpolation, with our own scripts for the force constants and sums", "known_error": "In our tests of r²SCAN on insulators without moments, the highest optical frequency at Γ, without any longitudinal shift, was typically 1.3% from the measured one (91 crystals) and the entropy at 298 K 1.2% (62), with nine in ten within about 6 and 4%, but one soft polar mode was 30% too low."}, "notes": ["The force constants are from frozen waves at 6 distinct wavevectors, on a superlattice that is at least 14 Å across.", "The LO–TO splitting is from Born charges and ε∞ found by perturbation theory with r²SCAN.", "The optical frequencies at Γ are without the shift of the longitudinal modes.", "The sums over the modes are given whether or not the crystal survives to each temperature, and leave out anharmonicity and thermal expansion.", "An instability between the calculated wavevectors could be missed, as could a weak one to a uniform strain.", "The Debye temperature is that of a Debye spectrum with the same mean frequency, and can lie far from the usual one, which rests on the sound waves.", "The dispersion's lines are in the reciprocal axes of the conventional cell, and run from Γ up to the wave that doubles the primitive cell. A point with * is interpolated, which is least sure for the lowest branches, and can make a real mode imaginary. At ζ = 0 the longitudinal modes have their shift for that direction.", "Wavevectors q are in the reciprocal axes of the conventional cell.", "The remaining notes are on the crystal's structure and ground state.", "The gap in r²SCAN is typically 20 to 30% too narrow, by our tests."], "values": {"has_imaginary_modes": false, "highest_frequency_cm-1": 1746, "optical_frequencies_at_gamma_cm-1": [35, 61, 62, 69, 71, 75, 76, 76, 77, 84, 84, 85, 97, 101, 102, 104, 105, 111, 121, 123, 132, 135, 138, 149, 162, 162, 168, 179, 179, 183, 185, 189, 190, 193, 194, 194, 194, 197, 211, 246, 260, 263, 273, 293, 314, 370, 370, 593, 593, 593, 593, 633, 633, 635, 636, 1051, 1053, 1054, 1058, 1701, 1705, 1708, 1713], "highest_longitudinal_frequency_at_gamma_cm-1": 1746, "frequencies_at_zone_boundary_cm-1": {"q = (1, 0, 0)": [21, 26, 34, 51, 51, 65, 65, 70, 77, 80, 83, 84, 85, 86, 88, 97, 99, 102, 103, 103, 103, 115, 123, 132, 133, 139, 150, 161, 162, 169, 176, 179, 184, 184, 185, 188, 192, 197, 199, 201, 206, 217, 262, 263, 274, 308, 314, 344, 370, 370, 593, 593, 593, 593, 633, 635, 636, 636, 1052, 1052, 1054, 1058, 1700, 1707, 1707, 1714], "q = (0, 0, 1/2)": [34, 34, 50, 50, 70, 70, 70, 70, 73, 73, 73, 73, 86, 86, 99, 99, 103, 103, 113, 113, 119, 119, 127, 127, 129, 129, 155, 155, 157, 157, 182, 182, 185, 185, 189, 189, 194, 194, 208, 208, 222, 222, 275, 275, 276, 276, 322, 322, 360, 360, 594, 594, 594, 594, 633, 633, 635, 635, 1053, 1053, 1054, 1054, 1710, 1710, 1728, 1728], "q = (1/2, 1/2, 0)": [45, 45, 50, 50, 61, 61, 64, 64, 76, 76, 85, 85, 88, 88, 97, 97, 103, 103, 111, 111, 118, 118, 122, 122, 139, 139, 157, 157, 161, 161, 180, 180, 184, 184, 194, 194, 194, 194, 197, 197, 223, 223, 251, 251, 301, 301, 321, 321, 360, 360, 593, 593, 594, 594, 633, 633, 635, 635, 1053, 1053, 1054, 1054, 1709, 1709, 1726, 1726], "q = (1, 0, 1/2)": [47, 47, 53, 53, 54, 54, 64, 64, 84, 84, 84, 84, 88, 88, 97, 97, 104, 104, 109, 109, 117, 117, 129, 129, 132, 132, 153, 153, 162, 162, 181, 181, 181, 181, 190, 190, 202, 202, 205, 205, 216, 216, 242, 242, 310, 310, 323, 323, 357, 357, 593, 593, 594, 594, 634, 634, 635, 635, 1053, 1053, 1055, 1055, 1711, 1711, 1720, 1720], "q = (1/2, 1/2, 1/2)": [49, 49, 55, 55, 58, 58, 72, 72, 78, 78, 80, 80, 84, 84, 100, 100, 104, 104, 117, 117, 122, 122, 127, 127, 141, 141, 160, 160, 160, 160, 167, 167, 169, 169, 190, 190, 195, 195, 212, 212, 226, 226, 267, 267, 268, 268, 284, 284, 380, 380, 594, 594, 594, 594, 633, 633, 635, 635, 1053, 1053, 1055, 1055, 1717, 1717, 1728, 1728]}, "dispersion_cm-1": {"(ζ, 0, 0)": {"ζ = 0": [0, 0, 0, 35, 61, 62, 69, 71, 75, 76, 76, 77, 84, 84, 85, 97, 101, 102, 104, 105, 111, 121, 132, 135, 135, 138, 149, 162, 162, 168, 179, 179, 183, 185, 189, 193, 193, 194, 194, 197, 211, 241, 260, 263, 273, 293, 314, 348, 369, 370, 593, 593, 593, 593, 633, 635, 635, 635, 1051, 1053, 1054, 1058, 1701, 1705, 1708, 1713], "ζ = 1/2*": [13, 15, 44, 45, 45, 60, 60, 76, 77, 78, 80, 82, 82, 84, 90, 92, 101, 102, 104, 104, 107, 125, 127, 127, 133, 146, 146, 161, 162, 170, 173, 181, 184, 186, 188, 189, 192, 195, 197, 200, 209, 228, 261, 263, 274, 302, 314, 346, 370, 370, 593, 593, 593, 593, 633, 635, 636, 636, 1052, 1053, 1054, 1058, 1702, 1703, 1711, 1712], "ζ = 1": [21, 26, 34, 51, 51, 65, 65, 70, 77, 80, 83, 84, 85, 86, 88, 97, 99, 102, 103, 103, 103, 115, 123, 132, 133, 139, 150, 161, 162, 169, 176, 179, 184, 184, 185, 188, 192, 197, 199, 201, 206, 217, 262, 263, 274, 308, 314, 344, 370, 370, 593, 593, 593, 593, 633, 635, 636, 636, 1052, 1052, 1054, 1058, 1700, 1707, 1707, 1714]}, "(0, ζ, 0)": {"ζ = 0": [0, 0, 0, 35, 61, 62, 69, 74, 75, 76, 76, 77, 84, 84, 85, 97, 101, 102, 104, 105, 111, 123, 125, 132, 135, 138, 162, 162, 162, 168, 179, 179, 185, 189, 190, 193, 193, 194, 194, 197, 211, 238, 246, 260, 273, 293, 314, 340, 369, 377, 593, 593, 593, 596, 633, 633, 635, 635, 1051, 1053, 1054, 1058, 1701, 1705, 1708, 1746], "ζ = 1/2*": [31, 49, 50, 53, 56, 61, 68, 72, 72, 75, 81, 86, 89, 93, 94, 97, 104, 105, 105, 114, 114, 117, 121, 124, 137, 149, 149, 158, 160, 165, 179, 180, 184, 185, 192, 194, 195, 195, 197, 200, 218, 224, 242, 276, 276, 311, 321, 321, 357, 362, 593, 593, 594, 595, 633, 634, 634, 635, 1052, 1053, 1054, 1055, 1706, 1716, 1717, 1732], "ζ = 1": [21, 26, 34, 51, 51, 65, 65, 70, 77, 80, 83, 84, 85, 86, 88, 97, 99, 102, 103, 103, 103, 115, 123, 132, 133, 139, 150, 161, 162, 169, 176, 179, 184, 184, 185, 188, 192, 197, 199, 201, 206, 217, 262, 263, 274, 308, 314, 344, 370, 370, 593, 593, 593, 593, 633, 635, 636, 636, 1052, 1052, 1054, 1058, 1700, 1707, 1707, 1714]}, "(0, 0, ζ)": {"ζ = 0": [0, 0, 0, 35, 61, 62, 69, 71, 76, 76, 76, 77, 84, 84, 85, 97, 101, 104, 105, 109, 111, 121, 123, 132, 135, 140, 149, 162, 162, 179, 179, 183, 185, 189, 190, 193, 193, 194, 194, 197, 211, 232, 246, 263, 273, 293, 314, 340, 370, 374, 593, 593, 593, 595, 633, 633, 635, 635, 1051, 1053, 1054, 1058, 1701, 1708, 1713, 1740], "ζ = 1/4*": [17, 29, 38, 45, 61, 64, 71, 72, 73, 74, 77, 78, 82, 83, 90, 95, 104, 104, 111, 114, 116, 120, 122, 124, 138, 141, 148, 154, 159, 170, 179, 184, 186, 186, 189, 190, 194, 194, 203, 206, 211, 231, 254, 272, 283, 285, 303, 342, 364, 367, 593, 593, 593, 595, 633, 633, 635, 635, 1052, 1053, 1054, 1057, 1705, 1710, 1718, 1737], "ζ = 1/2": [34, 34, 50, 50, 70, 70, 70, 70, 73, 73, 73, 73, 86, 86, 99, 99, 103, 103, 113, 113, 119, 119, 127, 127, 129, 129, 155, 155, 157, 157, 182, 182, 185, 185, 189, 189, 194, 194, 208, 208, 222, 222, 275, 275, 276, 276, 322, 322, 360, 360, 594, 594, 594, 594, 633, 633, 635, 635, 1053, 1053, 1054, 1054, 1710, 1710, 1728, 1728]}}, "density_of_states": {"bin_width_cm-1": 100, "percent_of_modes": [24, 34, 12, 6, 0, 6, 6, 0, 0, 0, 6, 0, 0, 0, 0, 0, 0, 6]}, "mean_frequency_cm-1": 359, "mean_frequency_by_element_cm-1": {"Ba": 94, "B": 782, "O": 283, "N": 433}, "debye_temperature_of_the_mean_frequency_K": 690, "widest_gap_cm-1": 642, "branch_groups": [{"branches": 50, "range_cm-1": [0, 380], "kinetic_energy_percent": {"Ba": 48, "N": 35, "O": 12}}, {"branches": 4, "range_cm-1": [593, 596], "kinetic_energy_percent": {"B": 75, "N": 24}}, {"branches": 4, "range_cm-1": [633, 636], "kinetic_energy_percent": {"B": 84, "N": 16}}, {"branches": 4, "range_cm-1": [1051, 1058], "kinetic_energy_percent": {"N": 100}}, {"branches": 4, "range_cm-1": [1700, 1746], "kinetic_energy_percent": {"B": 72, "N": 28}}], "zero_point_energy_meV_per_atom": 66.8, "vibrational_free_energy_meV_per_atom": {"50 K": 66, "100 K": 62, "200 K": 45, "298 K": 20, "600 K": -95, "1000 K": -302}, "vibrational_entropy_J_per_K_mol_atoms": {"50 K": 3.9, "100 K": 10.7, "200 K": 21.3, "298 K": 28.7, "600 K": 43.5, "1000 K": 55.4}, "isochoric_heat_capacity_J_per_K_mol_atoms": {"50 K": 6.8, "100 K": 12.8, "200 K": 17.5, "298 K": 19.6, "600 K": 22.5, "1000 K": 23.8}, "isochoric_specific_heat_at_298_K_J_per_g_K": 0.336, "mean_on_site_force_constant_N_per_m": {"Ba": 89, "B": 583, "O": 81, "N": 311}, "rms_displacement_along_one_axis_at_298_K_Å": {"Ba": 0.107, "B": 0.104, "O": 0.112, "N": 0.136}, "rms_displacement_along_one_axis_at_0_K_Å": {"Ba": 0.04, "B": 0.061, "O": 0.066, "N": 0.074}, "rms_displacement_by_axis_at_298_K_Å": {"Ba": {"a": 0.109, "b": 0.106, "c": 0.106}, "B": {"a": 0.095, "b": 0.109, "c": 0.108}, "O": {"a": 0.131, "b": 0.102, "c": 0.101}, "N": {"a": 0.158, "b": 0.124, "c": 0.123}}}, "structure": {"cell": {"a": 15.813, "b": 7.295, "c": 7.323}, "sites": [["Ba", "8d", 0.1741, 0, 0], ["Ba", "8f", 0, 0.1936, 0.3065], ["B", "8d", 0.3623, 0, 0], ["O", "4a", 0, 0, 0], ["N", "16g", 0.1342, 0.13, 0.6289]], "relaxed_in": "r²SCAN", "starting_structure": "a measured one from the Crystallography Open Database"}, "ground_state": {"method": "r²SCAN", "program": "dft", "energy_above_hull_meV_per_atom": 0, "magnetic_order": "none"}, "notes_on_the_results": {"notes": ["The zone's boundary is listed only where a wave doubles the cell. The softest mode there has 83% of its kinetic energy on Ba and 10% on N, and moves the atoms mostly along b."]}, "run_times": {"this_property": ["r²SCAN single point (22 atoms, 48 k-points): 27 s on 4 vCPUs (AMD EPYC).", "r²SCAN single point, 87 runs: from 10 s (22 atoms, 48 k-points) to 32 s (44 atoms, 24 k-points) on 16 vCPUs (AMD EPYC), summing to 31 min.", "r²SCAN DFPT permittivity and Born charges with their ground state (22 atoms, 36 k-points, further k-points of its own for the field's response): 16 s on 16 vCPUs (AMD EPYC).", "phonopy, phonon spectrum and thermal properties from given force constants (22 atoms): 5 s on 4 vCPUs (AMD EPYC).", "phonopy, phonon density of states from given force constants (22 atoms): 3 s on 4 vCPUs (AMD EPYC).", "phonopy, phonon dispersion from given force constants (22 atoms): 2 s on 4 vCPUs (AMD EPYC).", "Together these used 8.3 vCPU-hours."]}}